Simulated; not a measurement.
{"formula": "Na2Mn2SnS6", "space_group": "C2/m", "property": "Bader charges", "method": {"name": "r²SCAN, with Bader's analysis of the density", "program": "our DFT code", "known_error": "In our tests on over 100 crystals, our DFT code's and VASP's mean charges of an element differed by 0.01 e in the median, and by about 0.3 e at most, in perchlorates, where our DFT code's match a calculation with all the electrons."}, "notes": ["A Bader charge is not an oxidation state: in a salt it's usually smaller, and in an alloy it also counts how the atoms share the space.", "Our own script averages the atoms' charges, and gives any maximum of the density on a bond between two like atoms of a non-metal or metalloid to those atoms.", "The values leave out spin–orbit coupling.", "The remaining notes are on the crystal's structure and ground state.", "r²SCAN can choose the wrong magnetic order, or give one to a crystal that really has none."], "caution": "The crystal's structure or ground state is in some doubt; see the notes after the results.", "structure": {"cell": {"a": 6.578, "b": 10.52, "c": 7.125, "beta": 108.86}, "sites": [["Na", "4g", 0, 0.1719, 0], ["Mn", "4h", 0, 0.3347, 0.5], ["Sn", "2c", 0, 0, 0.5], ["S", "4i", 0.2828, 0, 0.3049], ["S", "8j", 0.2127, 0.1767, 0.7089]], "relaxed_in": "r²SCAN", "starting_structure": "a calculated one from the Alexandria database"}, "values": {"mean_charges_e": {"Na": 0.86, "Mn": 1.36, "Sn": 1.73, "S": -1.03}, "mean_basin_volumes_Å3": {"Na": 9.6, "Mn": 10.5, "Sn": 14.2, "S": 29.4}}, "ground_state": {"method": "r²SCAN", "program": "our DFT code", "energy_above_hull_meV_per_atom": 12, "magnetic_order": "antiferromagnetic"}, "notes_on_the_results": {"notes": ["The remaining notes are on the crystal's structure and ground state.", "Without a U, the gap in r²SCAN of a compound with moments on an open d shell can be several times too narrow."]}, "run_times": {"this_property": ["Our DFT code, r²SCAN single point with Bader charges (22 atoms, 108 k-points, spin-polarised): 16 s on 16 vCPUs (AMD EPYC)."]}}